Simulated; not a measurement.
{"formula": "EuTe", "space_group": "Fm-3m", "property": "relaxed structure and ground state", "method": {"name": "PBE0", "program": "our DFT code", "in_general": "The crystal is relaxed with density functional theory in our DFT code, a plane-wave PAW code, using PBE0, a hybrid functional with a quarter of exact exchange, with spin. DFT starts from a learned potential's guess (PET-MAD or PET-OMat) where that lies near the starting structure, and from the starting structure too where the guess goes far. A few collinear magnetic orders are tried wherever a moment survives, and the relaxation keeps the starting symmetry unless such an order lowers it. All this is at 0 K, for perfectly ordered crystals, without zero-point energy, spin–orbit coupling, a Hubbard U or long-range dispersion forces. Here r²SCAN relaxes each crystal first and searches its magnetic orders. PBE0 then relaxes it again on a coarser k-mesh, and its energy is corrected to the usual mesh by the change that r²SCAN shows between the two. In HSE06, where we tested it, that leaves an error of about 2 meV per atom in an insulator, and up to 20 in a metal. Where both functionals give a crystal no moments and a gap of over 0.15 eV, and r²SCAN shows that the coarser mesh displaces its structure, that is corrected in the same way.", "caveats": ["Spin–orbit coupling, which is left out, may narrow this gap. In our tests on 257 tellurides, pooled over methods from PBE and r²SCAN to hybrids and G₀W₀, it took 0.2 eV off the gap in the median, and up to 0.6.", "With divalent europium a hybrid's gap can depend on the code. In HSE06, on the same structures of 18 such crystals, VASP's gap was 6 to about 75% narrower than that of our DFT code, with a median of 13%. The difference was mostly about 0.2 eV, so it matters most in narrow gaps. Our DFT code is probably nearer to HSE06's own result, since its all-electron and PAW gaps agreed within 3% in three such crystals, though no independent code has confirmed that."]}, "notes": ["Eu's 4f electrons are in the valence. Functionals often place such levels poorly, and we haven't tested PBE0 on them."], "caution": "Some of these results are doubtful; see the notes after them.", "structure": {"cell": {"a": 6.634}, "sites": [["Eu", "4a", 0, 0, 0], ["Te", "4b", 0.5, 0.5, 0.5]], "relaxed_in": "PBE0", "starting_structure": "a measured one from the Crystallography Open Database", "before_relaxation": {"space_group": "Fm-3m", "cell": {"a": 6.572}, "sites": [["Eu", "4a", 0, 0, 0], ["Te", "4b", 0.5, 0.5, 0.5]]}}, "values": {"volume_Å3_per_atom": 36.49, "density_g_per_cm3": 6.36, "formation_energy_eV_per_atom": -1.956, "band_gap_eV": 2.19, "least_direct_gap_eV": 2.54, "magnetic_order": "antiferromagnetic", "net_spin_moment_μB_per_formula_unit": 0.0, "largest_atomic_spin_moment_μB": 6.96}, "measured": ["Measured at an unlisted temperature: a = 6.572 Å (Klemm and Senff, Zeitschrift für anorganische und allgemeine Chemie, 1939; COD 1010578). Cells that old were often given in kX units, and so may be 0.2% too short. The relaxed volume is 2.9% larger."], "notes_on_the_results": {"notes": ["Relaxed EuTe: space group Fm-3m, 2 atoms in the primitive cell, 36.49 Å³ per atom, 6.36 g/cm³", "Neighbours: Eu has 6 Te at 3.32 Å [EuTe₆ octahedron]. Te has 6 Eu at 3.32 Å.", "Formation energy: −1.956 eV per atom, from distorted bcc Eu (space group Cmme, antiferromagnetic in the lowest state that our search found in PBE0) and trigonal Te (space group P3_121).", "Magnetism: antiferromagnetic, with no net moment. Spins are opposed in half of the Eu–Eu pairs at 4.69 Å and in all at 6.63 Å. The spins form alternating (111) layers, 3.8 Å apart. The pairs that Te bridges at over 140° are Eu–Te–Eu at 6.63 Å (180°), all opposed. The moments within atomic spheres, whose radii are about 0.4 of each atom's shortest bond and so grow with it, are Eu ±6.96 μB. r²SCAN searched the magnetic orders from five collinear starts, and its best with opposed spins was then relaxed in PBE0, as were parallel spins. In PBE0 it lies 1.4 meV per Eu below them. In r²SCAN itself, the best order with opposed spins lies 8.5 meV per Eu above parallel spins.", "PBE0 began from r²SCAN's result, and ran on a coarser k-mesh. r²SCAN makes this crystal a metal, unlike PBE0, so it can't correct the energy for that mesh, which may leave it off by a few meV per atom.", "r²SCAN had relaxed the crystal to 35.31 Å³ per atom.", "Band gap (PBE0): 2.19 eV, indirect. The least direct gap is 2.54 eV. That is in the zone of the magnetic cell, which is twice as large as the crystal's primitive cell and folds its bands. Spin–orbit coupling, which is left out, may narrow this gap. In our tests on 257 tellurides, pooled over methods from PBE and r²SCAN to hybrids and G₀W₀, it took 0.2 eV off the gap in the median, and up to 0.6. On this structure r²SCAN's gap is 0.07 eV, and its least direct gap is 0.16 eV."]}, "run_times": {"this_calculation": ["Our DFT code, r²SCAN single point, 9 runs (spin-polarised): from 3 s (2 atoms, 5×5×5 k-mesh) to 59 s (8 atoms, 256 k-points, light settings) on 4 vCPUs (Intel Xeon), summing to 2.6 min.", "Our DFT code, r²SCAN single point, 2 runs (spin-polarised): 14 s (4 atoms, 1,372 k-points) and 23 s (8 atoms, 256 k-points, light settings) on 16 vCPUs (Intel Xeon).", "Our DFT code, r²SCAN relaxation, 3 runs (2 atoms, spin-polarised): from 24 s (11×11×11 k-mesh, 4 steps) to 34 s (14×14×14 k-mesh, 3 steps) on 4 vCPUs (Intel Xeon), summing to 83 s.", "Our DFT code, r²SCAN relaxation (4 atoms, 1,372 k-points, spin-polarised, 4 steps): 22 s on 16 vCPUs (Intel Xeon).", "Our DFT code, r²SCAN+U single point, 8 runs (spin-polarised): from 4 s (2 atoms, 5×5×5 k-mesh) to 35 s (8 atoms, 64 k-points, light settings) on 4 vCPUs, summing to 88 s.", "Our DFT code, PBE0 single point, 5 runs (spin-polarised): from 17 s (4 atoms, 49 k-points) to 15 min (4 atoms, 432 k-points) on 16 vCPUs, summing to 25 min.", "Our DFT code, PBEsol+U single point, 3 runs (spin-polarised): from 2 s (2 atoms, 4×4×4 k-mesh) to 3 s (4 atoms, 25 k-points) on 4 vCPUs (Intel Xeon), summing to 7 s.", "Our DFT code, PBEsol+U search for the lowest filling of the orbitals (2 atoms, 4×4×4 k-mesh, spin-polarised, light settings): 3 s on 4 vCPUs (Intel Xeon).", "Our DFT code, PBE0 relaxation, 2 runs (spin-polarised, 4 steps): 14 min (2 atoms, 864 k-points) and 21 min (4 atoms, 432 k-points) on 16 vCPUs (Intel Xeon).", "Our DFT code, r²SCAN single point with band energies, 2 runs (4 atoms, 1,372 k-points, spin-polarised): 8 s (bands at 8 k-points) and 25 s (bands at 154 k-points) on 16 vCPUs (AMD EPYC).", "Our DFT code, PBE0 single point with band energies (4 atoms, 49 k-points, bands at 1 k-point, spin-polarised): 47 s on 16 vCPUs (AMD EPYC).", "Together these used 17 vCPU-hours."]}}